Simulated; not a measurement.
{"formula": "Ca", "space_group": "Fm-3m", "property": "the elastic constants, and the bulk, shear and Young's moduli", "method": {"name": "small strains, starting from the crystal as relaxed in r²SCAN", "program": "our DFT code", "run_in": "r²SCAN", "as_run": ["Our DFT code strained the relaxed crystal, in r²SCAN."], "in_general": "The cell is strained slightly along each independent direction, its atoms are relaxed, and the elastic constants are read from the stresses, in the ground state's own method and magnetic order. The moduli are Hill's means for a dense polycrystal at 0 K. They say how a perfect crystal gives at first, and nothing of when it yields or breaks. Our DFT code, VASP or ABINIT gives the forces and stresses, and our own scripts fit the constants to them. Outside our DFT code they also relax the atoms, and they correct VASP's stress for its cutoff."}, "notes": ["Our DFT code strained the relaxed crystal, in r²SCAN."], "caution": "Some of these results are doubtful; see the notes after them.", "values": {"bulk_modulus_in_GPa": 18, "shear_modulus_in_GPa": 9, "Young's_modulus_in_GPa": 23}, "structure": {"cell": {"a": 5.568}, "sites": [["Ca", "4a", 0, 0, 0]], "relaxed_in": "r²SCAN", "starting_structure": "a measured one from the Crystallography Open Database"}, "notes_on_the_results": {"notes": ["Elastic constants in GPa (atoms relaxed under strains of about 2%): C₁₁ = 22.5, C₁₂ = 15.3, C₄₄ = 16.3.", "A polycrystal, by Hill's mean: bulk modulus 17.7 GPa, shear modulus 9.0 GPa, Young's modulus 23.1 GPa, Poisson's ratio 0.28. The crystal is so anisotropic that the mean is only a rough guide, since Reuss's and Voigt's bounds put the shear modulus between 6.8 and 11.2 GPa."]}, "run_times": {"this_calculation": ["Our DFT code, r²SCAN relaxation in a fixed cell for the elastic constants, 2 runs (1 atom, 21×21×21 k-mesh, 1 step): 4 to 7 s each on 16 vCPUs (AMD EPYC)."]}}